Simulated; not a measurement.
{"formula": "Pd5Cu", "space_group": "C2/m", "property": "magnetic moments under pressure", "method": {"name": "r²SCAN, from cells of slightly less and more volume with the shape and atoms relaxed, at 0 K", "program": "dft", "known_error": "In our tests of r²SCAN on three strongly magnetic metals, the net moment's fall with pressure was within 12% of the measured one in two of them, but three times too small in YFe₂, and in 29 crystals whose d ln m/d ln V was 1 or more, another meta-GGA found no magnetic order in half, and typically differed by a factor of two in the rest."}, "caution": "The crystal's structure or ground state is in some doubt; see the notes after the results.", "values": {"log_moment_slope_with_log_volume": 1.32, "hydrostatic_bulk_modulus_GPa": 179}, "structure": {"cell": {"a": 4.734, "b": 8.219, "c": 4.726, "beta": 109.37}, "sites": [["Pd", "2a", 0, 0, 0], ["Pd", "4g", 0, 0.336, 0], ["Pd", "4h", 0, 0.1664, 0.5], ["Cu", "2d", 0, 0.5, 0.5]], "relaxed_in": "r²SCAN", "starting_structure": "a calculated one from the Alexandria database"}, "ground_state": {"method": "r²SCAN", "program": "dft", "energy_above_hull_meV_per_atom": 11, "magnetic_order": "ferromagnetic"}, "notes_on_the_results": {"notes": ["With 2% less and more volume (steps of 0.02 in ln V), and the shape and atoms relaxed, in the same magnetic order, the pressure changes by +3.77 and −3.39 GPa, which is a bulk modulus of 179 GPa. Each 1% of volume changes a by 0.33%, b by 0.34% and c by 0.33%, and the angles too.", "The integral of the spin density's size, which is 0.26 μB per atom, changes by −2.99% when squeezed and by +2.27% when stretched, so d ln m/d ln V is 1.32. The net moment changes by −0.037 and +0.027 μB per formula unit.", "The remaining notes are on the crystal's structure and ground state.", "Another structure of this formula, one from Alexandria in space group Cmmm, lies 10 meV per atom below the crystal.", "DFT often gives a metal weak moments that the real one lacks, so this one's may not be real."]}, "run_times": {"this_property": ["r²SCAN relaxation in a fixed cell, 9 runs (6 atoms, 972 k-points, spin-polarised): from 27 s (1 step) to 53 s (3 steps) on 16 vCPUs, summing to 5.7 min."]}}